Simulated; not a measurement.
{"formula": "Ba2YbOsO6", "space_group": "Fm-3m", "property": "relaxed structure and formation energy", "method": {"name": "r²SCAN", "program": "our DFT code", "known_error": "On oxides and halides in our tests, it missed measured formation enthalpies by 0.07 eV per atom and volumes by 1% on average. Its competing phases and elements may have used any of our builds. Put on one zero, their energies agreed within 0.13 meV per atom in nine of ten, but about one magnetic run in fifty ended in another state."}, "notes": ["A learned potential took the relaxation's first steps, and DFT finished it. No distortion of lower symmetry was looked for, except any that an order of spins or orbitals brings, so the crystal may be unstable against one.", "The values with spin–orbit coupling rest on a further run, with no atom moved and the spins started along c. All the others leave it out. In our tests on six compounds, our DFT code and VASP differed by 0.01 eV per atom on average in the coupling's effect on the formation energy.", "The hull is built from a list of measured and predicted phases of these elements, in the same method. Most of those were relaxed by a learned potential and then loosely by DFT, which in a few left the potential's cell as it was.", "In our tests the cohesive energies of 22 transition metals missed by 0.4 eV per atom on average, and a compound carries its elements' errors in proportion.", "The formation energy is relative to bcc Ba, fcc Yb, hcp Os and O₂ molecules.", "Our list of phases has no other structure of this formula, so none was compared.", "r²SCAN binds trivalent Yb too weakly, by about 0.6 eV for each Yb atom beyond its usual error, and divalent YbCl₂ by 0.4, in our tests against measurement. It also puts Yb's filled 4f levels too high, which narrows the gap of a compound of divalent Yb or closes it.", "Its gap is called direct or indirect in the zone of the magnetic cell, which is twice as large as the crystal's primitive cell and folds its bands.", "Its two gaps alone don't show whether spin–orbit coupling has inverted the bands.", "Beside the open 4f shell of trivalent Ce, Eu or Yb, the gap in r²SCAN usually opens at the 4f levels, and was 4 to 8 times too narrow in our tests on five oxides.", "The magnetic orders were compared without spin–orbit coupling, which is strong on Os, and can change which is lowest.", "r²SCAN can choose the wrong magnetic order, or give one to a crystal that really has none."], "caution": "Some of these results are doubtful; see the notes after them.", "values": {"formation_energy_eV_per_atom": -2.683, "energy_above_hull_meV_per_atom": 0, "cohesive_energy_eV_per_atom": 5.81, "band_gap_eV": 0.07, "gap_is_direct": false, "least_direct_gap_eV": 0.08, "density_g_per_cm3": 8.46, "volume_Å3_per_atom": 14.4, "magnetic_order": "antiferromagnetic", "kind_of_order_is_decided_in_this_method": false, "net_moment_μB_per_formula_unit": 0.0, "formation_energy_with_spin_orbit_eV_per_atom": -2.696, "band_gap_with_spin_orbit_eV": 0.12, "dimensions_of_bonding": 3, "is_polar": false, "nearest_neighbours_Å": {"Os–O": 1.96, "Yb–O": 2.2, "Ba–O": 2.94}, "neighbours": {"Ba": "12 O at 2.94 Å [BaO₁₂ cuboctahedron]", "Yb": "6 O at 2.20 Å [YbO₆ octahedron]", "Os": "6 O at 1.96 Å [OsO₆ octahedron]", "O": "1 Os at 1.96 Å, 1 Yb at 2.20 Å and 4 Ba at 2.94 Å"}, "shortest_distances_of_other_pairs_Å": {"Ba–Yb": 3.6, "Ba–Os": 3.6}, "lowest_mixture_of_other_formulas": [{"formula": "Ba2OsO5", "space_group": "Pnma", "share_of_atoms": 0.4, "formation_energy_eV_per_atom": -2.258, "structure_is_by_analogy": true}, {"formula": "Ba5Os2O10", "space_group": "Cc", "share_of_atoms": 0.34, "formation_energy_eV_per_atom": -2.366, "structure_is_by_analogy": true}, {"formula": "Yb2O3", "space_group": "Ia-3", "share_of_atoms": 0.25, "formation_energy_eV_per_atom": -3.469, "structure_is_from": "the Materials Project"}, {"formula": "Os", "share_of_atoms": 0.01}], "energy_above_that_mixture_meV_per_atom": -108}, "structure": {"cell": {"a": 8.32}, "sites": [["Ba", "8c", 0.25, 0.25, 0.25], ["Yb", "4a", 0, 0, 0], ["Os", "4b", 0.5, 0.5, 0.5], ["O", "24e", 0.2642, 0, 0]], "relaxed_in": "r²SCAN", "before_relaxation": {"source": "a calculated one from the Alexandria database", "space_group": "Fm-3m", "cell": {"a": 8.42}, "sites": [["Ba", "8c", 0.25, 0.25, 0.25], ["Yb", "4a", 0, 0, 0], ["Os", "4b", 0.5, 0.5, 0.5], ["O", "24e", 0.2689, 0, 0]]}}, "notes_on_the_results": {"notes": ["Through its 12 O, Ba shares faces with 6 Ba, 4 Yb and 4 Os, and corners with 12 Ba. Through its 6 O, Yb shares faces with 8 Ba, and corners with 6 Os. Through its 6 O, Os shares faces with 8 Ba, and corners with 6 Yb.", "The relaxed crystal is itself among the listed phases, one built by analogy with a form of Ba₂YOsO₆.", "The magnetic order is undecided, since the states that were compared may fill their orbitals differently.", "A distortion to a lower symmetry shifts atoms by up to 0.03 Å, which is averaged out in the structure that is given."]}, "run_times": {"relaxation_and_ground_state": ["The learned potential PET-MAD, first guess at the structure, which DFT may not use (10 atoms): 8 s on 4 vCPUs (AMD EPYC).", "Our DFT code, r²SCAN single point, 14 runs (spin-polarised): from 26 s (10 atoms, 5×5×5 k-mesh, light settings) to 2.6 min (10 atoms, 9×9×9 k-mesh) on 4 vCPUs (Intel Xeon), summing to 18 min.", "Our DFT code, r²SCAN relaxation, 2 runs (spin-polarised, 6 steps): 2.4 min (10 atoms, 7×7×7 k-mesh) and 3.6 min (20 atoms, 150 k-points) on 16 vCPUs (Intel Xeon).", "Our DFT code, r²SCAN single point, 5 runs (10 atoms, light settings): from 6 s (5×5×5 k-mesh) to 52 s (128 k-points, spin-polarised) on 4 vCPUs (Intel Xeon), summing to 2.8 min.", "Our DFT code, r²SCAN single point, 8 runs (20 atoms, spin-polarised, light settings): from 11 s to 22 s (both of those: 64 k-points) on 16 vCPUs, summing to 1.9 min.", "Our DFT code, r²SCAN relaxation, 8 runs (spin-polarised): from 19 s (10 atoms, 676 k-points, 2 steps) to 2.1 min (20 atoms, 150 k-points, 7 steps) on 16 vCPUs (Intel Xeon), summing to 7.4 min.", "Our DFT code, r²SCAN single point with band energies, 3 runs (20 atoms, spin-polarised): from 37 s (96 k-points, bands at 14 k-points) to 3.7 min (294 k-points, bands at 252 k-points) on 16 vCPUs (Intel Xeon), summing to 6.0 min.", "Our DFT code, r²SCAN+SOC single point with band energies, 2 runs (20 atoms, 96 k-points): 2.5 min (with a search for the band edges over many further k-points) and 3.1 min (bands at 14 k-points) on 16 vCPUs (Intel Xeon).", "Together these used 8.5 vCPU-hours."]}}